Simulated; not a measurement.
{"formula": "MgIn2S4", "space_group": "P-1", "property": "spin–orbit splittings at the band edges", "method": {"name": "r²SCAN with spin–orbit coupling", "program": "dft", "known_error": "In our tests on 11 semiconductors with no atom heavier than tellurium, r²SCAN's split-off energies were typically 5% under the measured ones (in Carrier and Wei, arXiv:cond-mat/0403409), while its gaps are usually too narrow, and its spin splittings have had only one test against measurement (Sakano et al., arXiv:1205.3005)."}, "notes": ["The bands, and so the gap, were made self-consistent with spin–orbit coupling, with no atom moved.", "The crystal has an inversion, which with time reversal keeps every level twofold, so no band's spins are split.", "Coordinates of k are in the reciprocal axes of the conventional cell.", "The remaining notes are on the crystal's structure and ground state.", "The gap in r²SCAN+rVV10 is typically 20 to 30% too narrow, by our tests."], "structure": {"cell": {"a": 6.77, "b": 7.818, "c": 12.769, "alpha": 81.12, "beta": 84.92, "gamma": 89.97}, "sites": [["Mg", "2i", 0.1328, 0.1996, 0.1997], ["Mg", "2i", 0.2493, 0.3747, 0.4985], ["In", "2i", 0.1392, 0.6997, 0.2011], ["In", "2i", 0.2401, 0.8755, 0.5002], ["In", "2i", 0.3699, 0.046, 0.8014], ["In", "2i", 0.3697, 0.5554, 0.7974], ["S", "2i", 0.0988, 0.6478, 0.3945], ["S", "2i", 0.105, 0.154, 0.3918], ["S", "2i", 0.1837, 0.7798, 0.879], ["S", "2i", 0.1865, 0.2815, 0.8785], ["S", "2i", 0.3103, 0.9723, 0.1202], ["S", "2i", 0.3121, 0.467, 0.1217], ["S", "2i", 0.3986, 0.5981, 0.6036], ["S", "2i", 0.4009, 0.1008, 0.6062]], "relaxed_in": "r²SCAN+rVV10", "starting_structure": "a calculated one from the Alexandria database"}, "values": {"r²SCAN_gap_without_the_coupling_eV": 2.16, "r²SCAN_gap_with_the_coupling_eV": 2.17, "valence_top_at": "near k = (0.42, 0, 0.33)", "conduction_bottom_at": "Γ", "valence_spin_splitting_meV": 0, "valence_spin_splitting_coefficient_α_eV_Å": 0, "conduction_spin_splitting_meV": 0, "conduction_spin_splitting_coefficient_α_eV_Å": 0}, "ground_state": {"method": "r²SCAN+rVV10", "program": "dft", "energy_above_hull_meV_per_atom": 24, "magnetic_order": "none"}, "notes_on_the_results": {"notes": ["Without the coupling, neither edge is a threefold level that lies clear of the other bands, so no split-off energy is given.", "The remaining notes are on the crystal's structure and ground state.", "The crystal lies 24 meV per atom above another structure of this formula, one from the Materials Project in space group Fd-3m."]}, "run_times": {"this_property": ["r²SCAN single point, 2 runs (28 atoms): 9 s (18 k-points) and 21 s (60 k-points) on 16 vCPUs (Intel Xeon).", "r²SCAN single point with band energies, 3 runs (28 atoms, 18 k-points): from 8 s (bands at 15 k-points) to 24 s (bands at 59 k-points) on 16 vCPUs (AMD EPYC), summing to 49 s.", "r²SCAN+SOC single point with band energies (28 atoms, 18 k-points, with a search for the band edges over many further k-points): 68 s on 16 vCPUs (Intel Xeon).", "Together these used 39 vCPU-minutes."]}}